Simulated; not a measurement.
{"formula": "Y3Si6N11", "space_group": "P4bm", "property": "Pockels effect", "method": {"name": "r²SCAN perturbation theory for χ⁽²⁾, the Raman tensors, the Born charges and the vibrations at Γ, in a clamped cell at 0 K and at low optical frequency", "program": "The DFT code, with our own scripts for combining those by Veithen, Gonze and Ghosez's formula", "known_error": "In our tests on ten bulk crystals with gaps over 1.5 eV in r²SCAN, a main entry was typically 16% from the measured one and 0.6 to 1.3 times it, but three or four times off against films of AlN and GaN, and other entries were rougher."}, "notes": ["r is in Voigt's notation, with x, y and z along a, b and c. Symmetry gives the entries that aren't listed, and all change sign in the inverted crystal.", "Each largest value is over all polarisations of the light and directions of the field. The field's sense, which isn't given, is the one that makes r positive, and its parts' signs follow that.", "A field E changes the refractive index n by −n³rE/2.", "The remaining notes are on the crystal's structure and ground state.", "The gap in r²SCAN is typically 20 to 30% too narrow, by our tests."], "structure": {"cell": {"a": 9.9, "c": 4.85}, "sites": [["Y", "2a", 0, 0, 0], ["Y", "4c", 0.1826, 0.6826, 0.0128], ["Si", "4c", 0.3809, 0.8809, 0.07], ["Si", "8d", 0.0798, 0.2083, 0.5579], ["N", "2b", 0.5, 0, 0.1012], ["N", "4c", 0.3476, 0.8476, 0.7218], ["N", "8d", 0.0791, 0.2235, 0.2036], ["N", "8d", 0.0793, 0.8189, 0.6799]], "relaxed_in": "r²SCAN", "starting_structure": "a calculated one from the Materials Project"}, "values": {"largest_r_pm_per_V": 1.92, "largest_n3r_pm_per_V": 20.8, "largest_n3r_over_the_permittivity_along_the_field_pm_per_V": 1.91, "of_the_largest_r": {"light_polarised": "at θ = 90° from z, at any φ", "field": "along c", "electrons_part_pm_per_V": 0.6, "ions_part_pm_per_V": 1.32, "clamped_permittivity_along_the_field": 10.9, "vibrations_that_give_most": [{"frequency_cm-1": 209, "part_pm_per_V": 0.75, "kinetic_energy": "38% on Y, 36% on N and 27% on Si"}]}, "r_pm_per_V": {"r13": -1.92, "r33": -1.48, "r51": -0.7}, "electrons_parts_pm_per_V": {"r13": -0.6, "r33": 0.32, "r51": -0.62}, "ions_parts_pm_per_V": {"r13": -1.32, "r33": -1.81, "r51": -0.08}, "refractive_indices_for_light_polarised": {"across c": 2.213, "along c": 2.166}}, "ground_state": {"method": "r²SCAN", "program": "dft", "energy_above_hull_meV_per_atom": 0, "magnetic_order": "none"}, "notes_on_the_results": {"notes": ["The electrons' response keeps r²SCAN's own gap, which is about 3.5 eV on its k-mesh, though a mesh can miss the band edges. The cell is clamped, as above its acoustic resonances, so the part that a piezoelectric strain adds is left out.", "The product n³r is largest for about the same light and field as r.", "The ratio of n³r to the clamped permittivity along the field is largest for about the same light and field as r."]}, "run_times": {"this_property": ["r²SCAN DFPT Raman tensors and χ⁽²⁾ with their ground state (40 atoms, 16 k-points, further k-points of its own for the field's response): 2.7 min on 16 vCPUs (AMD EPYC).", "r²SCAN DFPT Γ-point phonons, permittivity and Born charges with their ground state (40 atoms, 24 k-points, further k-points of its own for the field's response): 1.9 min on 16 vCPUs (AMD EPYC).", "Together these used 73 vCPU-minutes."]}}